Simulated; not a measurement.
{"formula": "Na2B12H12", "space_group": "P2_1/c", "property": "vacancy", "of": {"defect": "Na vacancy", "charge": 0}, "method": {"name": "r²SCAN supercell, relaxed in a fixed cell", "program": "dft", "known_error": "In 25 pure metals the vacancy's energy was 0.3 eV from the measured one on average and up to 1.1 eV off, and five vacancies other than O's in compounds with a gap were 0.2 to 1.1 eV too low; no alloy or metallic compound was checked, and of magnetic compounds only two oxides, whose O vacancies were 0.3 and 0.9 eV too high."}, "notes": ["It is in a supercell of 104 atoms that repeats every 9.4 Å.", "In the compound the chemical potential of Na is at most its element's, and wherever it is lower, the vacancy costs less by as much.", "Only the neutral defect was calculated, though in a crystal with a gap a charged one may cost less.", "The remaining notes are on the crystal's structure and ground state.", "The gap in r²SCAN is typically 20 to 30% too narrow, by our tests."], "caution": "The crystal's structure or ground state is in some doubt; see the notes after the results.", "structure": {"cell": {"a": 7.05, "b": 10.478, "c": 9.389, "beta": 132.5}, "sites": [["Na", "4e", 0.1167, 0.1852, 0.4761], ["B", "4e", 0.2098, 0.0278, 0.7799], ["B", "4e", 0.2716, 0.0604, 0.9928], ["B", "4e", 0.2606, 0.6001, 0.4265], ["B", "4e", 0.4196, 0.1546, 0.933], ["B", "4e", 0.4005, 0.6051, 0.3249], ["B", "4e", 0.5012, 0.5515, 0.6712], ["H", "4e", 0.0008, 0.0478, 0.6244], ["H", "4e", 0.1071, 0.0993, 0.9871], ["H", "4e", 0.0906, 0.671, 0.3737], ["H", "4e", 0.3649, 0.2357, 0.3852], ["H", "4e", 0.3319, 0.6793, 0.2011], ["H", "4e", 0.4959, 0.5861, 0.79]], "relaxed_in": "r²SCAN", "starting_structure": "a measured one from the Crystallography Open Database"}, "values": {"formation_energy_with_its_atom_put_in_its_element_eV": 4.98, "the_same_with_no_atom_moved_eV": 5.2, "element_as": "bcc Na (space group Im-3m)", "change_of_net_moment_muB": 1.0}, "ground_state": {"method": "r²SCAN", "program": "dft", "energy_above_hull_meV_per_atom": 0, "magnetic_order": "none"}, "notes_on_the_results": {"notes": ["Relaxing moves the nearest atoms: 7 H by between 0.43 Å inwards and 0.25 Å outwards. The distances that shorten by 0.4 Å or more, to under 3.6 Å, are 1 B–Na from 3.36 to 2.91 Å, 2 H–Na from 3.05 to 2.58 Å, 1 H–Na from 3.22 to 2.57 Å, 1 H–Na from 3.22 to 2.78 Å and 1 H–H from 3.89 to 3.08 Å.", "The crystal's gap in r²SCAN is 6.05 eV, and the vacancy leaves 1.0 empty states in it, about 0.6 eV above the valence band. Its filled levels lie up to about 0.3 eV above the valence band.", "A learned potential (PET-OMat) gave DFT its first guess, and found no other low minimum by pushing the atoms around this vacancy. From the undistorted crystal, DFT reached the same energy.", "The remaining notes are on the crystal's structure and ground state.", "Learned potentials relaxed some other structures of this formula and put them higher, and DFT didn't calculate them, so one may still be lower."]}, "run_times": {"this_property": ["The learned potential PET-OMat, relaxations of a supercell with a vacancy (103 atoms, 1 defect position): 79 s on 16 vCPUs (Intel Xeon).", "r²SCAN relaxation in a fixed cell, 5 runs (8 k-points): from 23 s (104 atoms, 6 steps) to 90 s (103 atoms, spin-polarised, 10 steps) on 16 vCPUs (Intel Xeon), summing to 5.7 min.", "r²SCAN single point, 8 runs: from 13 s (52 atoms, 54 k-points) to 76 s (103 atoms, 3×3×3 k-mesh, spin-polarised) on 16 vCPUs, summing to 4.2 min.", "r²SCAN single point (52 atoms, 16 k-points): 18 s on 4 vCPUs (Intel Xeon).", "Together these used 3.0 vCPU-hours.", "Its runs, timed or not, include those on the perfect crystal, but not any shared ones behind its element's energy."]}}